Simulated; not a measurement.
{"material": "amorphous In₅₆Zn₂₈Al₁₆ oxide", "family": "amorphous oxide semiconductors", "design": {"base": "In", "second": "Al", "second_percent": 16, "third": "Zn", "third_percent": 28, "fourth": null, "fourth_percent": 0}, "nominal_atomic_percent": {"Al": 6.78, "In": 23.73, "O": 57.63, "Zn": 11.86}, "method": "One cell of this glass, which learned potentials quenched from the melt and DFT then relaxed. One cell's values scatter about the glass's. Springs kept the hot anions from pairing. So fast a quench leaves more disorder than a real glass has, and the composition may really crystallise or unmix. VASP then calculated the cells in r²SCAN+rVV10 at one k-point, without spin. A cell counts as relaxed if no force is over 0.15 eV/Å. A learned potential proposes how the ions follow a strain or a field, and directions in which it slides are pinned. That can leave one cell's modulus a fifth too high. The moduli are Voigt's averages, an upper bound. Neighbours are counted within 1.32 times the cation's usual distance to its three nearest anions, and their means are over the cations. The mean bond length averages each kind of bond's median. The formation energy is from the elements' crystals and molecules, whose runs had their own cutoff and k-meshes, with no correction. The electrons' responses are plain r²SCAN's. ε∞ is from our DFT code, by perturbation theory on a 3×3×3 mesh, with the cells as VASP had relaxed them. The ions' part of κ is VASP's, with Born charges from a finite field at one k-point. The spectrum is VASP's, of independent electrons on a 3×3×3 mesh, with the empty bands raised by HSE06's shift. Tauc's line is fitted where α is 30,000 to 200,000 per cm, and no gap is given where it ends well below the cells' lowest transitions. The index is at 633 nm, from our DFT code's ε∞, with that spectrum's dispersion.", "check_against_measurements": {"summary": "Against measurements on dense films and bulk glasses of oxides and oxynitrides, this method's mean error, and its root-mean-square error in a change, were: density 1% low and 5% (45 cases); Young's modulus 18% low and 21% (29 cases); index 1% high and 3% (34 cases); dielectric constant κ 3% low and 37% (76 cases); Tauc gap 13% low and 23% (31 cases, and 1 with no value). Over amorphous materials of all sorts, they were 1% high and 2% for 50 bond lengths, and 1% high and 13% for 53 coordination numbers. No formation energy or thermal conductivity was compared. Those cases had ε∞ from VASP's finite field at one k-point, so the index and κ with our DFT code's ε∞ haven't been compared with measurements.", "properties": {"density": {"bar": "met", "least_change_taken_as_resolved": "12%"}, "Young's modulus": {"bar": "missed, with an error in a change of 21% (23% among films), against a bar of 11% and 64% for predicting no change", "least_change_taken_as_resolved": "26%"}, "refractive index": {"bar": "missed, with an error in a change of 4.1% among films, against a bar of 3.5% and 19% for predicting no change", "least_change_taken_as_resolved": "7%"}, "dielectric constant κ": {"bar": "missed, with an error in a change of 37% (45% among films), against a bar of 15% and 90% for predicting no change", "least_change_taken_as_resolved": "57%"}, "mean bond length": {"bar": "missed, with an error in a change of 2.7% among films, against a bar of 2% and 22% for predicting no change", "least_change_taken_as_resolved": "4%"}, "mean coordination number": {"bar": "missed, with an error in a change of 13% (15% among films), against a bar of 10% and 69% for predicting no change", "least_change_taken_as_resolved": "17%"}}}, "atoms_in_the_cell": {"Al": 7, "In": 23, "O": 57, "Zn": 12}, "density_g_per_cm3": 6.079, "youngs_modulus_gpa": 108.59, "mean_coordination": 5.0, "mean_bond_length_angstrom": 2.069, "formation_energy_ev_per_atom": -1.957, "static_dielectric_constant": 15.77, "refractive_index": 2.107, "bulk_modulus_gpa": 105.107, "shear_modulus_gpa": 40.891, "electronic_dielectric_constant": 4.205, "hse06_gap_between_levels_at_gamma_ev": 2.318, "failures": [], "structure_from_the_learned_potential": {"cubic_cell_side_angstrom": 10.753, "positions_angstrom": {"Al": [[8.175, 1.142, 9.075], [6.028, 5.226, 2.47], [10.554, 2.283, 7.615], [1.733, 3.573, 5.413], [9.524, 7.708, 1.758], [1.444, 9.367, 3.503], [3.706, 4.753, 9.662]], "In": [[9.018, 6.928, 9.235], [0.617, 1.941, 2.559], [10.673, 10.082, 0.4], [6.708, 4.206, 9.989], [5.469, 7.407, 7.823], [0.006, 9.887, 8.091], [7.783, 9.062, 6.348], [9.246, 10.101, 3.473], [7.9, 2.157, 1.613], [7.422, 4.857, 6.718], [2.093, 2.265, 10.369], [0.798, 5.828, 3.734], [10.622, 7.356, 6.206], [4.398, 5.626, 5.256], [5.957, 8.323, 3.193], [5.056, 1.98, 3.742], [7.654, 1.586, 6.065], [3.984, 10.665, 1.859], [7.48, 9.517, 0.398], [3.15, 3.904, 2.126], [2.154, 7.485, 8.611], [5.142, 7.461, 10.716], [4.358, 2.557, 7.252]], "O": [[8.258, 2.561, 10.33], [2.374, 5.167, 5.149], [4.058, 8.438, 9.227], [8.816, 2.315, 7.762], [5.202, 5.676, 9.414], [0.831, 3.538, 3.898], [4.93, 6.402, 1.691], [7.906, 3.485, 5.284], [1.373, 8.674, 7.007], [3.622, 6.899, 6.962], [10.044, 5.603, 10.554], [0.519, 0.177, 3.862], [5.778, 2.678, 8.903], [5.359, 4.391, 6.568], [2.753, 9.976, 4.873], [9.359, 2.478, 2.979], [3.631, 0.742, 10.652], [6.727, 6.264, 3.711], [2.643, 9.112, 2.201], [2.165, 5.821, 2.16], [9.334, 8.374, 7.696], [9.402, 8.317, 0.088], [4.259, 7.462, 4.24], [7.955, 8.418, 2.339], [7.934, 10.704, 4.88], [9.165, 8.324, 4.901], [3.981, 0.469, 7.789], [9.627, 0.182, 9.494], [5.546, 1.533, 5.69], [0.431, 3.532, 6.573], [10.718, 8.943, 2.298], [5.224, 10.327, 3.627], [3.969, 3.59, 0.214], [6.726, 0.334, 9.973], [1.099, 0.881, 0.881], [5.888, 1.657, 1.794], [1.377, 9.366, 9.649], [3.193, 1.815, 2.747], [0.419, 0.795, 6.97], [7.591, 0.134, 7.605], [1.302, 3.537, 1.108], [2.473, 5.954, 10.032], [0.415, 2.916, 9.168], [1.24, 7.796, 4.422], [9.883, 5.613, 5.179], [2.87, 2.301, 5.681], [5.686, 9.222, 6.694], [6.947, 7.894, 9.653], [8.764, 0.138, 1.505], [8.149, 5.037, 8.688], [7.099, 6.893, 6.635], [6.979, 4.336, 1.307], [2.931, 3.677, 8.485], [0.412, 6.305, 8.014], [5.484, 9.142, 1.206], [9.846, 6.224, 2.55], [4.852, 4.191, 3.408]], "Zn": [[4.611, 10.376, 5.521], [5.316, 1.728, 10.58], [9.608, 3.729, 4.46], [8.55, 6.591, 4.084], [1.18, 4.581, 8.118], [3.291, 7.329, 2.509], [1.757, 0.646, 5.618], [9.63, 3.87, 9.952], [1.007, 5.456, 0.557], [5.753, 10.586, 8.243], [2.854, 8.175, 5.652], [3.137, 10.227, 9.249]]}}, "structure_relaxed_by_dft": {"cubic_cell_side_angstrom": 10.733, "positions_angstrom": {"Al": [[8.159, 1.145, 9.06], [6.012, 5.204, 2.469], [10.533, 2.287, 7.592], [1.743, 3.57, 5.388], [9.504, 7.668, 1.752], [1.442, 9.345, 3.495], [3.706, 4.742, 9.636]], "In": [[9.006, 6.913, 9.214], [0.623, 1.939, 2.547], [10.651, 10.053, 0.405], [6.713, 4.206, 9.953], [5.463, 7.388, 7.813], [0.006, 9.872, 8.075], [7.763, 9.052, 6.344], [9.225, 10.078, 3.461], [7.875, 2.145, 1.608], [7.438, 4.855, 6.678], [2.089, 2.255, 10.345], [0.79, 5.817, 3.733], [10.604, 7.351, 6.195], [4.407, 5.619, 5.241], [5.957, 8.329, 3.212], [5.02, 1.983, 3.747], [7.634, 1.588, 6.048], [3.983, 10.647, 1.86], [7.462, 9.488, 0.389], [3.138, 3.91, 2.113], [2.156, 7.475, 8.594], [5.121, 7.437, 10.705], [4.358, 2.559, 7.236]], "O": [[8.246, 2.558, 10.311], [2.38, 5.166, 5.131], [4.049, 8.421, 9.217], [8.796, 2.322, 7.74], [5.2, 5.664, 9.391], [0.832, 3.544, 3.877], [4.903, 6.354, 1.68], [7.874, 3.475, 5.237], [1.376, 8.667, 6.989], [3.619, 6.873, 6.957], [9.998, 5.608, 10.57], [0.514, 0.171, 3.852], [5.78, 2.671, 8.879], [5.368, 4.387, 6.553], [2.751, 9.954, 4.843], [9.341, 2.443, 2.97], [3.624, 0.736, 10.634], [6.698, 6.246, 3.714], [2.633, 9.099, 2.18], [2.152, 5.816, 2.158], [9.312, 8.362, 7.684], [9.382, 8.296, 0.087], [4.267, 7.457, 4.234], [7.935, 8.383, 2.34], [7.923, 10.684, 4.874], [9.147, 8.315, 4.892], [3.954, 0.475, 7.766], [9.61, 0.185, 9.479], [5.535, 1.535, 5.688], [0.446, 3.525, 6.551], [10.703, 8.899, 2.297], [5.223, 10.323, 3.632], [3.961, 3.574, 0.207], [6.715, 0.333, 9.963], [1.091, 0.877, 0.869], [5.86, 1.645, 1.797], [1.37, 9.334, 9.636], [3.158, 1.82, 2.738], [0.425, 0.798, 6.955], [7.575, 0.138, 7.592], [1.291, 3.534, 1.088], [2.48, 5.945, 10.014], [0.422, 2.906, 9.145], [1.247, 7.774, 4.419], [9.844, 5.596, 5.211], [2.886, 2.3, 5.645], [5.666, 9.203, 6.703], [6.933, 7.865, 9.635], [8.742, 0.129, 1.498], [8.153, 5.029, 8.654], [7.093, 6.89, 6.612], [6.966, 4.316, 1.303], [2.931, 3.676, 8.452], [0.404, 6.303, 8.011], [5.468, 9.11, 1.217], [9.812, 6.19, 2.57], [4.835, 4.179, 3.411]], "Zn": [[4.599, 10.367, 5.537], [5.293, 1.746, 10.565], [9.586, 3.72, 4.429], [8.516, 6.576, 4.099], [1.184, 4.582, 8.093], [3.284, 7.318, 2.504], [1.759, 0.645, 5.597], [9.634, 3.863, 9.957], [1.002, 5.464, 0.552], [5.732, 10.57, 8.247], [2.866, 8.161, 5.645], [3.128, 10.204, 9.231]]}}, "run_times": ["r²SCAN response to a field in our DFT code, 4 runs (97 to 99 atoms): 25 to 29 s each on one H100."]}